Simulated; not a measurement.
{"formula": "KCOF3", "space_group": "P2_1/c", "property": "electric field gradients and quadrupole couplings", "method": {"name": "r²SCAN", "program": "dft", "known_error": "In our tests on 74 crystals, 83 quadrupole couplings of various elements lay typically 10% from the measured ones, and within 25% four times in five, though small ones can be far off."}, "notes": ["The gradients are for atoms at rest. Vzz is the tensor's principal value of largest size. A coupling is the size of eQVzz/h, for the isotope's tabulated quadrupole moment Q (Stone, IAEA, INDC(NDS)-0833, 2021). A site's number counts its element's sites in the structure's order.", "The remaining notes are on the crystal's structure and ground state.", "The gap of a halide in r²SCAN is typically 25 to 35% too narrow, by our tests."], "structure": {"cell": {"a": 5.53, "b": 7.068, "c": 8.42, "beta": 91.02}, "sites": [["K", "4e", 0.228, 0.1548, 0.1738], ["C", "4e", 0.2379, 0.6979, 0.0765], ["O", "4e", 0.0558, 0.705, 0.5892], ["F", "4e", 0.277, 0.5586, 0.1948], ["F", "4e", 0.2629, 0.5955, 0.9358], ["F", "4e", 0.463, 0.7005, 0.5848]], "relaxed_in": "r²SCAN", "starting_structure": "a calculated one from the Materials Project"}, "values": {"sites": {"K": {"Vzz_1e21_V_per_m2": -1.32, "asymmetry": 0.2, "Vzz_axis": "at 39° to its shortest bond (to O)", "isotope": "39K", "quadrupole_coupling_size_MHz": 1.93, "highest_NQR_line_MHz": 0.97}, "C": {"Vzz_1e21_V_per_m2": -2.94, "asymmetry": 0.06}, "O": {"Vzz_1e21_V_per_m2": 11.9, "asymmetry": 0.07, "isotope": "17O", "quadrupole_coupling_size_MHz": 7.36, "highest_NQR_line_MHz": 2.2}, "F1": {"Vzz_1e21_V_per_m2": 25.1, "asymmetry": 0.08}, "F2": {"Vzz_1e21_V_per_m2": 25.9, "asymmetry": 0.08}, "F3": {"Vzz_1e21_V_per_m2": 24.2, "asymmetry": 0.06}}}, "ground_state": {"method": "r²SCAN", "program": "dft", "energy_above_hull_meV_per_atom": 7, "magnetic_order": "none"}, "run_times": {"this_property": ["r²SCAN single point with electric field gradients (24 atoms, 120 k-points): 12 s on 16 vCPUs (Intel Xeon)."]}}